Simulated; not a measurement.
{"formula": "K3Sc3TcO8", "space_group": "R-3m", "property": "band gap", "method": {"name": "HSE06, without phonons or spin–orbit coupling", "program": "dft", "known_error": "In our one test on a magnet of a 4d or 5d metal HSE06's gap was about 2 eV wider than the measured one, and in 44 magnetic insulators of 3d metals it missed by 0.7 eV on average."}, "notes": ["Whether the gap is direct is judged in the zone of the magnetic cell, which is twice as large as the crystal's primitive cell and folds its bands.", "Excitations within a partly filled d shell can absorb light far below this gap.", "The remaining notes are on the crystal's structure and ground state.", "r²SCAN can choose the wrong magnetic order, or give one to a crystal that really has none."], "values": {"band_gap_eV": 3.36, "gap_type": "indirect", "least_direct_gap_eV": 3.56}, "structure": {"cell": {"a": 6.327, "c": 18.515}, "sites": [["K", "9d", 0.5, 0, 0.5], ["Sc", "9e", 0.5, 0, 0], ["Tc", "3a", 0, 0, 0], ["O", "6c", 0, 0, 0.2757], ["O", "18h", 0.1606, 0.8394, 0.057]], "relaxed_in": "r²SCAN", "starting_structure": "a calculated one from the Alexandria database"}, "ground_state": {"method": "r²SCAN", "program": "dft", "energy_above_hull_meV_per_atom": 0, "band_gap_eV": 1.99, "magnetic_order": "antiferromagnetic"}, "run_times": {"this_property": ["HSE06 single point with band energies (30 atoms, 18 k-points, bands at 8 k-points, spin-polarised): 99 s on 16 vCPUs (Intel Xeon)."]}}